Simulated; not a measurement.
{"material": "amorphous SiO₂/largely crystalline HfO₂ with an oxide layer of U, at 3.6×10¹⁴ cations/cm²", "family": "thinner and thicker dipole layers between amorphous silica and largely crystalline hafnia", "design": {"dopant": "U", "codopant": null, "share": 50, "cations": 4}, "added_cations_1e14_per_cm2": {"U": 3.63}, "method": "Learned potentials made this structure. NEP89 quenched the two films, and PET-MAD relaxed them, and then, with every mass set to 25 u, melted the middle of the stack at 5000 K, held it at 3200 K for 4.5 ps, cooled it to 1400 K in 9 ps and then to 100 K, and relaxed it. r²SCAN at 500 eV (PAW, Γ point, dipole correction) then relaxed it for up to 12 steps, towards 0.12 eV/Å. Atoms tagged 0 stayed where the potentials put them, and those tagged 2 moved as one body. The undoped stacks' and crystalline oxides' values were calculated beforehand in the DFT code, with the same PAW files. A threshold shift is the vacuum step of a blank, which is the same stack with a layer of HfO₂, less this stack's. The blank's layer has as many cations as this one. What HSE06 adds to the blank is taken from a blank with eight. No cell was tested for whether bonds still join the silica to the hafnia.", "check_against_measurements": "At this dose the method failed its check. With La, Al and Y, mean shifts from the blank were 0.165 V off, where predicting no shift gives 0.166, though the three came out in the measured order. From the stack with no layer, which wasn't the check's zero, they were 0.05 V off. The measured values were interpolated or scaled from other doses, and the other elements and quantities are unchecked at this one. No measured shift was compared for U.", "limits": "There is no silicon channel, gate metal or fixed charge, and the layer was put at the interface by hand. The potentials have no explicit long-range electrostatics. PET-MAD's energies favour large dipoles more than r²SCAN's do, so it probably exaggerates differences between layers. The slab's free faces can set its gap. The melt's height is fixed by an assumed volume for each oxide, which the added thickness mostly repeats.", "note": "This is one small glass. Its step scatters from glass to glass by 0.6 to 1.2 V, depending on the layer, so only the mean of many is a prediction. A state's shares are as the DFT code divides it among the atoms, and another division would give other shares.", "zero_of_the_shifts": "The blank only adds HfO₂ to HfO₂, which should shift nothing, yet its vacuum step lies 0.21 ± 0.05 V from that of the stack with no layer, for an unknown cause. So the zero of these shifts is unsure by about that much, and those from the blank were mostly more negative than the measured ones.", "threshold_shift_of_all_cells_V": {"mean": -0.295, "standard_error": 0.068, "cells": 122, "mean_from_the_stack_with_no_layer": -0.094}, "r2SCAN": {"vacuum_step_hafnia_less_silica_eV": -2.009, "slab_gap_eV": 1.527, "highest_filled_state_shares": {"O": 0.93, "Si": 0.0, "Hf": 0.05, "U": 0.02}, "lowest_empty_state_shares": {"O": 0.08, "Si": 0.0, "Hf": 0.0, "U": 0.92}, "threshold_shift_V": 0.612, "largest_force_left_eV_per_angstrom": 0.063, "dopants": {"U": {"effective_coordination_number": 4.42, "oxygen_bond_angstrom": 2.007, "share_of_its_oxygens_on_Si": 0.17, "share_of_its_oxygens_on_Hf": 0.83}}, "Si_O_Si_bridges": 41, "oxygens_on_one_Si": 14, "O_O_bonds": 0}, "structure_from_the_learned_potentials": {"cell_angstrom": [10.5, 10.5, 29.0], "elements": "O Si Si Si O O O Si O O O Si Si O Si O Si Si Si O Si O O Si O O O Si Si O O O O O Si O O Si O O Si O O O O Si O O Si O O O O Si O Si O O O Si Si O O Si O O O O O O O O O O O O O O O Hf O O O Hf O O O Hf O O Hf O Hf O O O O Hf O O O Hf O O Hf O O Hf Hf Hf O O O Hf O Hf O O O O O Hf Hf Hf Hf O O O Hf Hf O O Hf O O O Hf Hf Hf O Hf O O O O O O O U O U O O U U O O O O O", "tags": "0011110000011011100100011010011000111010011111001101010011111000110111101221211111121212122121112112222112212112212122121212211112221222112122211111111111111111", "positions_angstrom": [[3.377, 3.662, 6.067], [4.443, 4.417, 7.051], [6.981, 6.348, 9.253], [3.47, 8.738, 12.372], [7.927, 3.681, 13.033], [1.339, 6.366, 11.87], [4.053, 10.207, 8.516], [3.452, 9.07, 7.513], [10.32, 10.194, 5.88], [0.429, 7.787, 7.164], [9.6, 4.135, 7.378], [2.888, 5.903, 12.059], [4.652, 10.425, 10.052], [0.727, 4.237, 5.423], [3.576, 2.372, 11.597], [3.724, 1.089, 10.653], [0.82, 7.838, 11.42], [1.226, 7.245, 8.512], [0.24, 4.218, 8.497], [2.932, 4.806, 13.215], [5.361, 7.169, 6.995], [0.87, 9.965, 8.335], [9.397, 2.346, 5.39], [8.326, 7.81, 11.628], [0.718, 1.258, 10.201], [4.699, 8.564, 6.608], [8.004, 1.352, 11.73], [9.644, 3.925, 5.791], [10.428, 0.563, 9.01], [3.528, 9.278, 13.891], [8.978, 0.05, 9.641], [4.219, 6.012, 6.928], [7.773, 5.666, 8.023], [6.551, 6.678, 6.003], [0.647, 2.703, 10.914], [4.775, 3.355, 11.121], [10.326, 3.714, 9.942], [0.819, 9.331, 6.835], [3.59, 2.113, 13.177], [2.749, 7.837, 8.35], [1.814, 3.294, 6.27], [8.056, 7.073, 10.192], [1.926, 8.932, 11.847], [9.824, 9.037, 17.521], [7.859, 6.764, 12.748], [10.229, 7.87, 16.404], [6.019, 4.172, 6.658], [0.948, 5.666, 8.608], [7.716, 0.124, 10.693], [6.25, 0.305, 9.973], [9.992, 1.498, 7.757], [7.603, 9.247, 11.535], [1.41, 1.772, 5.859], [4.624, 4.536, 10.039], [2.364, 9.515, 6.384], [7.235, 5.285, 6.513], [3.781, 7.155, 12.538], [2.163, 3.108, 11.193], [0.585, 7.861, 9.835], [8.777, 2.33, 12.761], [7.112, 1.634, 16.392], [4.112, 3.984, 8.575], [5.928, 7.349, 8.523], [10.37, 1.303, 6.176], [6.083, 5.238, 10.006], [10.276, 2.708, 12.242], [1.483, 3.366, 7.868], [4.513, 6.844, 15.648], [4.46, 9.246, 11.171], [6.764, 9.169, 14.234], [3.471, 5.523, 10.59], [8.346, 4.826, 5.397], [1.348, 9.216, 19.378], [3.387, 5.384, 21.793], [10.385, 0.133, 21.79], [7.994, 0.246, 16.334], [6.885, 7.911, 21.603], [5.107, 7.229, 19.844], [1.425, 2.39, 15.275], [3.214, 8.04, 19.48], [3.711, 9.848, 18.891], [1.572, 6.697, 19.882], [2.352, 10.195, 16.518], [10.386, 3.91, 23.178], [3.632, 4.64, 18.07], [8.634, 2.616, 23.55], [6.667, 9.735, 18.546], [1.636, 1.246, 22.072], [2.933, 7.245, 17.648], [5.135, 7.868, 23.558], [3.387, 3.908, 23.175], [10.473, 6.718, 17.629], [5.138, 1.245, 22.072], [5.016, 9.266, 16.494], [0.097, 3.816, 17.5], [1.618, 4.064, 19.5], [3.384, 2.657, 21.589], [8.613, 0.132, 18.402], [5.2, 4.113, 20.037], [1.64, 5.056, 23.609], [3.386, 0.13, 21.787], [8.636, 6.502, 22.09], [1.635, 2.616, 23.543], [7.078, 1.73, 18.074], [3.069, 3.442, 14.563], [8.636, 10.312, 23.606], [10.387, 5.386, 21.797], [5.074, 0.534, 17.983], [10.385, 9.165, 23.185], [3.065, 8.604, 15.698], [1.109, 7.95, 15.594], [5.136, 2.615, 23.544], [10.378, 2.661, 21.591], [8.245, 5.352, 14.033], [5.136, 5.055, 23.608], [10.269, 7.903, 19.435], [10.377, 7.912, 21.604], [8.633, 7.869, 23.565], [9.231, 1.645, 14.182], [6.885, 2.659, 21.59], [8.703, 3.964, 19.57], [8.635, 1.249, 22.075], [6.892, 3.181, 19.573], [5.138, 6.497, 22.086], [6.887, 3.908, 23.178], [8.762, 1.43, 19.967], [5.175, 1.545, 19.856], [2.097, 4.93, 15.981], [3.556, 3.1, 19.556], [3.386, 9.164, 23.182], [6.888, 5.384, 21.795], [1.637, 10.311, 23.603], [10.338, 2.854, 19.435], [5.135, 10.311, 23.604], [1.633, 7.869, 23.557], [8.638, 5.057, 23.61], [7.001, 7.965, 19.524], [1.851, 0.365, 18.297], [6.886, 9.163, 23.184], [10.387, 1.28, 17.881], [1.636, 6.498, 22.086], [6.887, 0.131, 21.79], [3.384, 7.909, 21.601], [8.579, 6.742, 19.93], [6.869, 5.872, 15.286], [6.798, 7.322, 17.501], [4.7, 3.919, 15.499], [9.869, 8.134, 12.016], [10.069, 2.733, 15.756], [8.907, 7.606, 15.503], [6.836, 8.459, 15.856], [8.754, 9.221, 19.814], [5.571, 1.381, 16.138], [1.724, 5.388, 17.802], [5.322, 5.45, 16.69], [1.613, 1.556, 19.977], [3.38, 1.799, 17.982], [6.41, 4.361, 17.765], [9.894, 4.557, 14.845], [7.988, 2.944, 16.007]]}, "structure_after_r2SCAN": {"cell_angstrom": [10.5, 10.5, 29.0], "elements": "O Si Si Si O O O Si O O O Si Si O Si O Si Si Si O Si O O Si O O O Si Si O O O O O Si O O Si O O Si O O O O Si O O Si O O O O Si O Si O O O Si Si O O Si O O O O O O O O O O O O O O O Hf O O O Hf O O O Hf O O Hf O Hf O O O O Hf O O O Hf O O Hf O O Hf Hf Hf O O O Hf O Hf O O O O O Hf Hf Hf Hf O O O Hf Hf O O Hf O O O Hf Hf Hf O Hf O O O O O O O U O U O O U U O O O O O", "tags": "0011110000011011100100011010011000111010011111001101010011111000110111101221211111121212122121112112222112212112212122121212211112221222112122211111111111111111", "positions_angstrom": [[3.377, 3.662, 6.067], [4.443, 4.417, 7.051], [6.972, 6.34, 9.248], [3.408, 8.728, 12.389], [7.928, 3.717, 13.058], [1.313, 6.338, 11.86], [4.053, 10.207, 8.516], [3.452, 9.07, 7.513], [10.32, 10.194, 5.88], [0.429, 7.787, 7.164], [9.6, 4.135, 7.378], [2.864, 5.892, 12.048], [4.636, 10.413, 10.054], [0.727, 4.237, 5.423], [3.557, 2.372, 11.568], [3.719, 1.104, 10.618], [0.777, 7.806, 11.415], [1.226, 7.245, 8.512], [0.24, 4.218, 8.497], [2.891, 4.796, 13.218], [5.361, 7.169, 6.995], [0.87, 9.965, 8.335], [9.397, 2.346, 5.39], [8.277, 7.791, 11.656], [0.699, 1.256, 10.216], [4.699, 8.564, 6.608], [7.975, 1.38, 11.699], [9.644, 3.925, 5.791], [10.428, 0.563, 9.01], [3.418, 9.226, 13.931], [8.976, 0.038, 9.645], [4.219, 6.012, 6.928], [7.773, 5.666, 8.023], [6.551, 6.678, 6.003], [0.623, 2.704, 10.911], [4.756, 3.364, 11.132], [10.309, 3.714, 9.94], [0.819, 9.331, 6.835], [3.553, 2.087, 13.154], [2.749, 7.837, 8.35], [1.814, 3.294, 6.27], [8.023, 7.063, 10.219], [1.867, 8.908, 11.865], [9.583, 8.817, 17.492], [7.758, 6.771, 12.785], [10.08, 7.668, 16.395], [6.019, 4.172, 6.658], [0.948, 5.666, 8.608], [7.715, 0.117, 10.69], [6.238, 0.264, 9.986], [9.992, 1.498, 7.757], [7.616, 9.26, 11.573], [1.41, 1.772, 5.859], [4.618, 4.535, 10.033], [2.364, 9.515, 6.384], [7.235, 5.285, 6.513], [3.743, 7.147, 12.546], [2.139, 3.109, 11.2], [0.565, 7.86, 9.833], [8.741, 2.359, 12.729], [6.958, 1.468, 16.395], [4.112, 3.984, 8.575], [5.928, 7.349, 8.523], [10.37, 1.303, 6.176], [6.075, 5.23, 10.002], [10.251, 2.722, 12.246], [1.483, 3.366, 7.868], [4.5, 6.821, 15.67], [4.402, 9.268, 11.208], [6.537, 8.966, 14.289], [3.462, 5.518, 10.592], [8.346, 4.826, 5.397], [1.178, 9.052, 19.355], [3.234, 5.239, 21.813], [10.233, -0.012, 21.81], [7.811, 0.059, 16.323], [6.733, 7.766, 21.623], [4.954, 7.084, 19.862], [1.306, 2.352, 15.222], [3.068, 7.904, 19.502], [3.557, 9.712, 18.921], [1.431, 6.548, 19.888], [2.209, 10.067, 16.536], [10.234, 3.765, 23.198], [3.491, 4.46, 18.093], [8.482, 2.471, 23.57], [6.509, 9.566, 18.553], [1.484, 1.102, 22.092], [2.838, 7.09, 17.671], [4.983, 7.724, 23.578], [3.234, 3.764, 23.195], [10.348, 6.542, 17.638], [4.985, 1.101, 22.092], [4.857, 9.174, 16.532], [-0.006, 3.651, 17.506], [1.472, 3.93, 19.526], [3.232, 2.513, 21.609], [8.452, -0.032, 18.407], [5.059, 3.964, 20.044], [1.487, 4.912, 23.629], [3.234, -0.014, 21.807], [8.484, 6.357, 22.11], [1.483, 2.471, 23.563], [6.922, 1.552, 18.075], [2.959, 3.383, 14.506], [8.484, 10.168, 23.626], [10.234, 5.241, 21.817], [4.906, 0.39, 17.972], [10.233, 9.021, 23.205], [2.926, 8.491, 15.701], [0.973, 7.821, 15.619], [4.984, 2.47, 23.564], [10.226, 2.516, 21.611], [8.205, 5.396, 14.1], [4.984, 4.91, 23.628], [10.108, 7.734, 19.443], [10.225, 7.768, 21.624], [8.481, 7.725, 23.585], [9.173, 1.595, 14.137], [6.732, 2.514, 21.61], [8.552, 3.801, 19.569], [8.483, 1.104, 22.095], [6.733, 3.015, 19.584], [4.986, 6.353, 22.106], [6.735, 3.763, 23.198], [8.604, 1.274, 19.975], [5.036, 1.404, 19.865], [2.018, 4.881, 16.016], [3.419, 2.936, 19.587], [3.234, 9.02, 23.202], [6.736, 5.24, 21.815], [1.485, 10.166, 23.623], [10.169, 2.69, 19.455], [4.983, 10.166, 23.624], [1.481, 7.725, 23.577], [8.486, 4.912, 23.63], [6.847, 7.822, 19.554], [1.699, 0.214, 18.319], [6.734, 9.019, 23.204], [10.228, 1.115, 17.884], [1.484, 6.354, 22.106], [6.735, -0.014, 21.81], [3.231, 7.764, 21.621], [8.424, 6.594, 19.941], [6.726, 5.673, 15.318], [6.638, 7.14, 17.534], [4.566, 3.838, 15.513], [9.83, 8.055, 12.043], [9.945, 2.598, 15.768], [8.797, 7.302, 15.462], [6.656, 8.304, 15.913], [8.61, 9.075, 19.822], [5.412, 1.264, 16.132], [1.606, 5.237, 17.849], [5.184, 5.325, 16.729], [1.459, 1.416, 19.988], [3.23, 1.652, 18.005], [6.272, 4.191, 17.751], [9.802, 4.432, 14.938], [7.875, 2.756, 16.034]]}, "run_times": ["melt and quench of 2 cells with the learned potential PET-MAD, 64 runs (160 atoms): 1,976 to 4,891 s each on 4 vCPUs (AMD EPYC, Intel Xeon).", "r²SCAN relaxation, 128 runs (160 atoms): 357 to 4,882 s each on 16 vCPUs (AMD EPYC, Intel Xeon).", "HSE06 single point, 4 runs (160 atoms): 571 to 777 s each on 16 vCPUs (AMD EPYC)."]}